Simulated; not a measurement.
{"material": "amorphous Pb₅₀Zr₅₀ oxide", "nominal_atomic_percent": {"O": 60.0, "Pb": 20.0, "Zr": 20.0}, "how_its_cells_were_made": "The learned potential PET-MAD-S 1.6 cooled 6 melts of about 100 atoms (starting temperature 3700 to 4400 K) at 82 to 97 K/ps, with its pressure corrected to DFT's, to 45% of their starting temperature, and then to 300 K in a few ps. VASP, in r²SCAN+rVV10 without spin, then relaxed each glass's atoms and volume at 0 K. Springs kept the hot anions from pairing. So fast a quench leaves more disorder than a real glass has, and the composition may really crystallise or unmix.", "cell": "Number 6 of 6. One cell's values scatter about the glass's.", "atoms_in_the_cell": {"O": 60, "Pb": 20, "Zr": 20}, "structure": {"method": "A learned potential's quench, last relaxed in r²SCAN+rVV10 by our DFT code.", "cubic_cell_side_angstrom": 11.798, "positions_angstrom": {"O": [[3.46, 4.36, 0.25], [3.09, 5.91, 7.41], [9.51, 0.06, 8.99], [1.43, 6.67, 9.87], [7.78, 6.99, 11.37], [3.9, 9.69, 3.77], [7.12, 1.88, 4.3], [0.04, 8.6, 0.35], [9.9, 2.34, 3.31], [0.22, 0.22, 7.85], [2.54, 3.84, 5.69], [8.17, 11.77, 6.34], [10.99, 9.95, 6.15], [0.27, 10.06, 9.96], [4.56, 11.63, 1.42], [4.66, 7.81, 9.29], [10.21, 6.59, 1.79], [11.47, 8.19, 8.11], [4.53, 8.58, 1.04], [7.53, 4.19, 0.8], [9.78, 8.69, 9.95], [8.07, 9.07, 3.8], [10.52, 6.11, 10.8], [6.75, 1.32, 8.57], [1.59, 8.43, 5.77], [1.09, 5.88, 1.22], [9.53, 7.82, 5.66], [7.03, 9.17, 6.17], [7.87, 6.39, 2.27], [7.5, 9.06, 1.22], [5.31, 2.59, 1.56], [5.16, 3.49, 7.61], [1.75, 8.76, 2.57], [9.53, 10.45, 0.19], [6.7, 4.6, 9.97], [11.22, 0.92, 11.44], [3.66, 0.3, 9.82], [5.31, 5.3, 2.05], [7.18, 8.42, 9.31], [7.74, 0.25, 1.85], [5.71, 7.58, 3.39], [3.31, 1.37, 7.3], [7.3, 10.87, 10.4], [10.99, 11.43, 2.0], [11.54, 6.87, 4.06], [8.95, 9.67, 7.72], [6.45, 6.39, 7.74], [4.37, 1.6, 4.05], [9.53, 11.29, 4.14], [6.14, 11.16, 3.99], [4.9, 2.56, 10.57], [10.34, 3.88, 0.67], [11.78, 5.73, 6.65], [4.58, 8.32, 5.98], [1.9, 10.97, 0.76], [10.51, 8.97, 2.95], [9.14, 5.34, 4.42], [5.64, 10.42, 8.19], [10.0, 2.39, 6.2], [5.32, 6.21, 11.56]], "Pb": [[0.34, 4.53, 11.29], [1.51, 4.44, 7.64], [5.71, 0.8, 5.7], [10.7, 1.92, 8.32], [3.25, 1.32, 0.08], [4.48, 4.96, 6.01], [7.19, 4.32, 3.17], [0.19, 10.53, 3.87], [3.54, 4.04, 2.44], [2.53, 7.86, 8.19], [2.97, 6.62, 11.73], [7.28, 4.03, 7.92], [2.44, 1.75, 5.18], [5.0, 10.2, 10.42], [3.0, 7.6, 4.33], [8.8, 0.85, 11.35], [11.01, 4.29, 4.77], [11.43, 2.07, 1.76], [2.37, 11.3, 8.01], [9.07, 7.36, 8.1]], "Zr": [[9.01, 1.37, 4.77], [8.19, 9.12, 11.08], [4.82, 1.82, 8.74], [6.16, 7.25, 1.49], [0.23, 7.46, 2.09], [5.76, 8.4, 7.55], [3.38, 9.95, 1.87], [8.95, 9.88, 5.59], [5.9, 0.89, 2.57], [6.31, 6.61, 9.87], [9.1, 5.51, 0.53], [7.59, 11.27, 8.28], [5.87, 9.2, 4.44], [9.3, 7.19, 3.61], [10.88, 10.31, 8.28], [11.6, 7.83, 10.3], [11.78, 10.83, 0.13], [11.62, 7.64, 6.03], [8.94, 10.4, 2.25], [5.6, 4.08, 0.03]]}}, "density": {"method": "The volume that VASP's r²SCAN+rVV10 gave after the learned potential's quench.", "known_error": "It was 4% from the measured density (root mean square) in 45 oxide glasses and dense films.", "g_per_cm3": 7.01}, "thermal_conductivity": {"method": "Calculated by the harmonic theory of Allen and Feldman, in r²SCAN+rVV10 without spin, by our plane-wave PAW DFT code. That relaxed the cell's atoms again at its volume, to 0.003 eV/Å, and found its force constants by perturbation theory, at 500 eV and Γ. They were interpolated to 4×4×4 wavevectors, with the long-ranged forces of the Born charges. A mode's diffusivity sums its couplings to the others by the heat flux, and we gave that sum's delta function a Gaussian's standard deviation of 0.88 meV, which is four spacings of the lower half of the modes. The modes have Bose–Einstein statistics, and the structure is frozen at every temperature. Anharmonicity, the long free paths of sound waves, any electrons' heat and a film's interfaces are left out.", "known_error": "It usually reads low, and it failed its check on films. For about 55 bulk oxide glasses at room temperature, it gave a median 0.8 of the measured value, and 0.65 to 1.1 for eight in ten. About a quarter of those were measured as diffusivities, which we multiplied by our own heat capacities. For 19 oxide and nitride films the median was 0.8 too, but that range was 0.5 to 1.6, and it predicted the changes between one laboratory's films no better than assuming none. In–Zn and In–Ga–Zn oxides read 0.45 to 0.75, and no oxide of Hf or Zr could be checked. Other temperatures are nearly unchecked, and the cold values can be much lower still, as Si₃N₄'s was at 100 K.", "at_300_k_w_per_m_k": 0.554, "along_x_y_and_z_at_300_k_w_per_m_k": [0.525, 0.498, 0.639], "by_temperature_w_per_m_k": {"100 K": 0.275, "150 K": 0.385, "200 K": 0.463, "250 K": 0.517, "300 K": 0.554, "400 K": 0.598, "500 K": 0.622, "600 K": 0.636}}, "dielectric_response": {"method": "Perturbation theory in r²SCAN+rVV10 by our DFT code, on a shifted 2×2×2 mesh, with the ions' part from the harmonic modes at Γ. One soft mode can dominate that part in a cell.", "known_error": "These weren't themselves checked against measurements. In 356 oxide cells both constants were a median 2% above those of a method in VASP, whose static constant erred by about 25% against measured oxides. That one was 1.6 to 1.8 times too high for five of nine films with much La or Zr, and only 0.4 to 0.6 of the four highest measured constants, those of Nb₂O₅, SrTa₂O₆, LaLuO₃ and a bismuth borate.", "electronic_dielectric_constant": 4.95, "static_dielectric_constant": 25.6, "mean_born_charges_e": {"O": -2.69, "Pb": 2.94, "Zr": 5.14}}, "run_times": ["r²SCAN+rVV10 relaxation, perturbation theory with a field and Allen–Feldman sums in our DFT code (100 atoms): 817 s on 16 vCPUs (AMD EPYC)."]}